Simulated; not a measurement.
{"formula": "CsSbS2", "space_group": "P2_1/c", "property": "the band gap in LAK, TASK, mTASK or HLE17, semilocal stand-ins for a hybrid", "method": {"name": "a meta-GGA made for gaps, starting from the crystal as relaxed in r²SCAN+rVV10", "program": "VASP 6.6.1", "settings": {"functional": "mTASK"}, "run_in": "mTASK", "in_general": "Each meta-GGA is self-consistent on the ground state's structure and magnetic order, without spin–orbit coupling. Against measured gaps, our mean signed errors for s–p semiconductors and for insulators over 4.5 eV were: TASK +0.1 and −0.5 eV, mTASK +0.4 and +0.5, LAK −0.2 and −2.4, HLE17 −0.3 and −1.7, and r²SCAN −0.6 and −2.5. All were low for oxides with empty d shells, and TASK averaged −0.7 in oxides and fluorides. VASP gives the levels, and our own scripts find the band edges. Any check in GPAW calls Libxc through a wrapper of our own for LAK and HLE17, and makes some of its PAW files afresh.", "caveats": ["Where Na or a heavier alkali is a main cation, and any other metal is Bi or of groups 1 and 2, mTASK can make a gap far too wide."]}, "notes": ["Where Na or a heavier alkali is a main cation, and any other metal is Bi or of groups 1 and 2, mTASK can make a gap far too wide. TASK gives CsK₂Sb 2.9 eV, and mTASK 3.4, for a measured 1.2 (as quoted by Aryal et al., 2025). In our 19 such crystals to which r²SCAN gives under 3.5 eV, TASK lay 1.1 eV over HSE06 on average, though HSE06 may itself be too low."], "structure": {"cell": {"a": 7.539, "b": 9.802, "c": 7.121, "beta": 102.32}, "sites": [["Cs", "4e", 0.1564, 0.0688, 0.2896], ["Sb", "4e", 0.4059, 0.6675, 0.3617], ["S", "4e", 0.1849, 0.7452, 0.547], ["S", "4e", 0.3174, 0.0655, 0.8019]], "relaxed_in": "r²SCAN+rVV10", "starting_structure": "a measured one from the Crystallography Open Database"}, "values": {"band_gap_in_mTASK_in_eV": 2.96, "excess_of_the_least_direct_gap_over_the_band_gap_in_mTASK_in_eV": 0.13}, "notes_on_the_results": {"notes": ["Band gap in mTASK, by VASP, on the structure that r²SCAN+rVV10 gave: 2.96 eV, indirect, from a point near k = (0.17, 0.43, 0.12) to a point near k = (0.23, 0, 0). At their nearest, the two edges' k-points lie 0.30 Å⁻¹ apart. The least direct gap is 3.10 eV, at a point near k = (0.26, 0.27, 0.02). Here k is in the reciprocal axes of the conventional cell.", "Band gap in r²SCAN+rVV10 itself, by our DFT code in the ground state: 2.15 eV, indirect, from a point near k = (0.05, 0, 0.34) to a point near k = (0.33, 0, 0)."]}, "run_times": {"this_calculation": ["VASP, mTASK ground state and band-edge search (16 atoms, 20 k-points): 12 min on 16 vCPUs (AMD EPYC)."]}}